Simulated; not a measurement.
{"formula": "FePSe", "space_group": "P2_1/c", "property": "Seebeck coefficient against doping and temperature", "of": {"carriers": "electrons"}, "method": {"name": "Boltzmann equation at a constant relaxation time, on r²SCAN's bands with spin–orbit coupling", "program": "The DFT code and BoltzTraP2 26.3.1", "known_error": "In our tests on 18 doped crystals with gaps under 1 eV in r²SCAN, it missed 76 measured coefficients by 24 μV/K in the median, and nine in ten by under 100."}, "notes": ["BoltzTraP2 interpolated the bands from 248 k-points that symmetry leaves distinct, and misses further points near the edges by about 1 meV.", "Each mass is that of one parabolic band with as many electrons and the same conductivity or Seebeck coefficient. Those are of the electrons alone, and count the undoped crystal's own among them.", "The values without an axis are for grains of all orientations side by side. In so low a symmetry the axes are the conductivity's principal ones, which are found anew at each doping and temperature.", "While one sign of carrier conducts, the coefficient depends on how the relaxation time changes with energy, and not on its length. The second set of values has scattering in proportion to the density of states, which in doped crystals missed measurements by more, nearly always falling short, and sometimes had the wrong sign.", "Doping only moves the Fermi level in the static crystal's bands, which is crude at 10²¹ per cm³. Phonon drag and polarons are left out, and whether the crystal can be so doped or so heated isn't calculated."], "caution": "Some of these results are doubtful; see the notes after them.", "values": {"net_doping_per_cm3": [1e+18, 1e+19, 1e+20, 1e+21], "seebeck_coefficient_microvolt_per_K": {"300 K": [-484, -389, -201, -70], "600 K": [12, -109, -279, -135], "900 K": [-18, -35, -172, -182]}, "seebeck_coefficient_with_scattering_by_density_of_states_microvolt_per_K": {"300 K": [-382, -334, -152, -28], "600 K": [67, -27, -208, -69], "900 K": [7, -4, -102, -108]}, "seebeck_coefficient_by_axis_microvolt_per_K": {"best conducting": {"300 K": [-499, -380, -192, -66], "600 K": [29, -104, -272, -134], "900 K": [-40, -58, -188, -187]}, "second": {"300 K": [-452, -400, -212, -67], "600 K": [-61, -145, -285, -130], "900 K": [57, 38, -184, -173]}, "third": {"300 K": [-481, -398, -211, -81], "600 K": [54, -77, -291, -144], "900 K": [-55, -70, -128, -181]}}, "conductivity_over_relaxation_time_1e18_per_ohm_m_s": {"300 K": [0.016, 0.14, 1.4, 11], "600 K": [0.35, 0.37, 1.3, 11], "900 K": [1.6, 1.6, 1.9, 10]}, "conductivity_over_relaxation_time_by_axis_1e18_per_ohm_m_s": {"best conducting": {"300 K": [0.027, 0.24, 2.3, 17], "600 K": [0.54, 0.56, 1.9, 16], "900 K": [2.3, 2.3, 2.8, 15]}, "second": {"300 K": [0.012, 0.1, 1.0, 9.2], "600 K": [0.26, 0.29, 1.0, 8.7], "900 K": [1.3, 1.3, 1.5, 8.0]}, "third": {"300 K": [0.0096, 0.084, 0.84, 8.0], "600 K": [0.25, 0.25, 0.84, 7.9], "900 K": [1.2, 1.2, 1.4, 7.4]}}, "undoped_seebeck_coefficient_microvolt_per_K": {"300 K": 91, "600 K": 27, "900 K": -16}, "undoped_seebeck_coefficient_with_scattering_by_density_of_states_microvolt_per_K": {"300 K": 224, "600 K": 77, "900 K": 9}, "undoped_seebeck_coefficient_by_axis_microvolt_per_K": {"best conducting": {"300 K": 158, "600 K": 44, "900 K": -39}, "second": {"300 K": -95, "600 K": -50, "900 K": 60}, "third": {"300 K": 128, "600 K": 69, "900 K": -54}}, "undoped_conductivity_over_relaxation_time_1e18_per_ohm_m_s": {"300 K": 0.0083, "600 K": 0.35, "900 K": 1.6}, "undoped_conductivity_over_relaxation_time_by_axis_1e18_per_ohm_m_s": {"best conducting": {"300 K": 0.014, "600 K": 0.55, "900 K": 2.3}, "second": {"300 K": 0.006, "600 K": 0.26, "900 K": 1.3}, "third": {"300 K": 0.0053, "600 K": 0.25, "900 K": 1.2}}, "undoped_carriers_of_each_sign_per_cm3": {"300 K": 2.4e+17, "600 K": 1.3e+19, "900 K": 7.5e+19}, "fermi_level_above_the_conduction_band_bottom_eV": {"300 K": [-0.11, -0.05, 0.02, 0.15], "600 K": [-0.15, -0.13, -0.04, 0.13], "900 K": [-0.15, -0.14, -0.1, 0.09]}, "conductivity_mass_in_electron_masses": {"300 K": [2.0, 2.0, 2.0, 2.5], "600 K": [2.3, 2.3, 2.3, 2.6], "900 K": [2.6, 2.6, 2.6, 2.8]}, "seebeck_mass_in_electron_masses": {"300 K": [2.1, 2.1, 2.1, 2.4], "600 K": [2.3, 2.3, 2.3, 2.6], "900 K": [2.6, 2.6, 2.6, 2.8]}, "highest_power_factor_over_relaxation_time_1e10_W_per_m_K2_s": {"300 K": 6.1, "600 K": 20, "900 K": 34}, "doping_at_that_power_factor_per_cm3": {"300 K": 2e+20, "600 K": 1e+21, "900 K": 1e+21}, "seebeck_coefficient_at_that_power_factor_microvolt_per_K": {"300 K": -140, "600 K": -135, "900 K": -182}}, "structure": {"cell": {"a": 5.71, "b": 5.684, "c": 5.768, "beta": 112.29}, "sites": [["Fe", "4e", 0.2356, 0.0077, 0.2131], ["P", "4e", 0.3578, 0.1329, 0.6202], ["Se", "4e", 0.1619, 0.6273, 0.3163]], "relaxed_in": "r²SCAN", "starting_structure": "a calculated one from the Materials Project"}, "ground_state": {"method": "r²SCAN", "program": "dft", "energy_above_hull_meV_per_atom": 124, "magnetic_order": "none"}, "notes_on_the_results": {"notes": ["The undoped crystal's own electrons and holes change the coefficient by 10 μV/K or more up to 10¹⁸ per cm³ at 300 K, up to 10²⁰ at 600 K and up to 10²⁰ at 900 K, and the second set's often at heavier doping and lower temperature too. Those values, of which some even have their sign reversed, hang on the gap, and on giving electrons and holes the same relaxation time. r²SCAN usually makes a gap too narrow. HSE06 gives these bands a gap of 0.94 eV.", "The bands have a gap of 0.29 eV, against a gap of 0.29 eV without spin–orbit coupling.", "Within 0.3 eV of their bottom, the conduction bands have minima at Γ (one valley).", "The undoped values hang on the gap, and the coefficient above all on the assumption that electrons and holes have the same relaxation time. At 900 K the two sets disagree even in its sign, so the bands alone don't settle it.", "The highest power factor is sought among the dopings of 10¹⁷ to 10²¹ per cm³ that give the coefficient the carriers' own sign, and leave the Fermi level within 0.5 eV of the gap. At 600 and 900 K it is still rising at one of those limits.", "The remaining notes are on the crystal's structure and ground state.", "Another structure of this formula, one from OQMD in space group P2_1/c too but with its atoms arranged differently, lies 121 meV per atom below the crystal.", "In the search of magnetic orders, one start lost its moments as it relaxed, and ended about 121 meV per atom below the ground state that is given, in another structure. So the crystal has a lower form.", "In r²SCAN, a gap as narrow as this crystal's is often half the real one, or less."]}, "run_times": {"this_property": ["r²SCAN+SOC single point with band energies, 2 runs (12 atoms, 5×5×5 k-mesh): 27 s (bands at 77 k-points) and 59 s (bands at 211 k-points) on 16 vCPUs (AMD EPYC).", "BoltzTraP2, band interpolation and Boltzmann transport (12 atoms, 14 bands, 248 irreducible k-points): 7 s on 4 vCPUs (AMD EPYC).", "BoltzTraP2, band interpolation and search for valleys (12 atoms, 14 bands, 248 irreducible k-points): 2 s on 4 vCPUs (AMD EPYC).", "Together these used 24 vCPU-minutes."]}}